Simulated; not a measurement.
{"formula": "Rh7Sn3B2", "space_group": "Cmmm", "property": "orbital make-up of the electronic states", "method": {"name": "r²SCAN, with Löwdin's projections of the states", "program": "our DFT code", "known_error": "In our tests on 61 crystals, our DFT code and VASP agreed within 0.05 eV on a centre and 1 point on a share nine times in ten, but another choice of orbitals often changes a share by 10 to 60% of itself, and typically moves a centre by 0.1 eV, or by 0.3 for an early metal's d and 0.7 for a metal's p."}, "notes": ["Our DFT code projects the states on free atoms' orbitals, made orthogonal by Löwdin's method, and our own script averages over energy, so counts and shares are approximate.", "A shell's centre is the mean energy of the middle 80% of its filled states, over all its element's atoms, and its marks are the means around their 10% and 90% points. Its count includes its share of the bonds, so a formally empty shell has one too.", "Energies are from the Fermi level, and states are counted down to −12 eV, or −17 for Sn 5s, Sn 5p and B 2p. A shell may have gaps between its marks, so its centre is a mean and needn't be a level. Weight in a distant band can pull a mark far out, and the centre too.", "Densities of states are of both spins, and are converged to about 5%, except beside narrow peaks and in dips. Those at the Fermi level are averaged over about 0.1 eV, so beside a steep edge they take in its tail.", "The rest of the states lies in shells that aren't named, such as most elements' outer s, or in no orbital, as between the atoms. Most metals' empty p shells aren't projected on, so their neighbours' counts and shares take in part of that weight.", "These states are calculated without spin–orbit coupling, which would split Sn 5p."], "structure": {"cell": {"a": 4.107, "b": 20.554, "c": 4.097}, "sites": [["Rh", "2a", 0, 0, 0], ["Rh", "4i", 0, 0.2032, 0], ["Rh", "4i", 0, 0.398, 0], ["Rh", "4j", 0, 0.0938, 0.5], ["Sn", "2c", 0.5, 0, 0.5], ["Sn", "4j", 0, 0.3081, 0.5], ["B", "4i", 0, 0.1046, 0]], "relaxed_in": "r²SCAN", "starting_structure": "a calculated one from the Alexandria database"}, "values": {"filled_shells": {"Rh 4d": {"electrons_per_atom": 8.4, "centre_eV": -2.94, "lower_mark_eV": -5.8, "upper_mark_eV": -0.9}, "Sn 5s": {"electrons_per_atom": 1.3, "centre_eV": -8.56, "lower_mark_eV": -10.1, "upper_mark_eV": -3.9}, "Sn 5p": {"electrons_per_atom": 2.4, "centre_eV": -4.42, "lower_mark_eV": -7.1, "upper_mark_eV": -2.1}, "B 2p": {"electrons_per_atom": 2.3, "centre_eV": -5.27, "lower_mark_eV": -7.3, "upper_mark_eV": -2.5}}, "states_at_the_fermi_level_per_eV_per_atom": 0.33, "mean_states_per_eV_per_atom_in_ranges_from_the_fermi_level": {"−1.5 to 0 eV": 0.74, "−0.3 to 0 eV": 0.42, "0 to 0.3 eV": 0.3, "0 to 1.5 eV": 0.46}, "shares_at_the_fermi_level_percent": {"Rh 4d": 86, "Sn 5p": 9, "Sn 5s": 2, "B 2p": 1, "the rest": 2}, "states_at_the_fermi_level_per_eV_per_atom_of_its_element": {"Rh 4d": 0.49, "Sn 5s": 0.025, "Sn 5p": 0.12, "B 2p": 0.021}}, "ground_state": {"method": "r²SCAN", "program": "our DFT code", "energy_above_hull_meV_per_atom": 81, "magnetic_order": "none"}, "notes_on_the_results": {"notes": ["Within 1.5 eV of the Fermi level the density of states, per eV and atom and averaged over about 0.1 eV, is highest (1.65) at the lower end of that range. Within 1.5 eV of the Fermi level it is lowest (0.28) at +0.15 eV."]}, "run_times": {"this_property": ["Our DFT code, r²SCAN single point with density of states (12 atoms, 9×9×9 k-mesh, 16×16×16 k-mesh for the density of states): 45 s on 16 vCPUs (AMD EPYC)."]}}